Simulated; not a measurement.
{"formula": "Pb5Zr4TiO15", "space_group": "Cm", "property": "point defect", "of": {"defect": "Nb on Zr's site", "site": ["Zr", "2a", 0.4457, 0, 0.315]}, "method": {"name": "r²SCAN supercell at one k-point, searched from several starting structures in PBEsol, relaxed in VASP, given its energies by single points in our DFT code, corrected for its size, and set against HSE06's band edges", "program": "VASP 6.6.1 for the supercells' structures, with our DFT code for their energies, our DFT code for the band edges and the permittivity, and pydefect 0.10.1 for the correction", "known_error": "Twenty donors' levels were 0.15 eV from measured ones on average, but the seven deeper than 0.1 eV were 0.4 off and the worst 1.4; formation energies were 0.5 eV off for Schottky and Frenkel pairs, nearly all in halides, and a like calculation of neutral oxygen vacancies was 0.8 eV off. All those tests but the oxygen vacancies' had VASP's energies for the supercells, and not our DFT code's. The cells weren't relaxed again in our DFT code, which would usually change the energies only slightly."}, "notes": ["Only the nearest neighbours are listed, so longer bonds may be left out. In such a compound of Pb and Ti, HSE06's gap may be too wide as well as too narrow, and the levels' depths err with it. The edges' error also passes into the formation energies of charged states, and of those with a shallow or localised carrier.", "The remaining notes are on the crystal's structure and ground state.", "In a wide-gap oxide of Ti, V, Nb, Ta, Mo or W, the gap in r²SCAN is typically 0 to 15% below the measured edge of absorption, by our tests.", "With spin–orbit coupling a gap in r²SCAN is usually too narrow, so it needn't be nearer the real one than the gap without."], "caution": "Some of these results are doubtful; see the notes after them.", "values": {"host_band_gap_eV": 3.99, "stable_charges": [1], "further_charges_may_be_stable": true, "transition_levels": [], "formation_energy_with_fermi_level_at_valence_band_top_eV": {"+1": -2.55}, "formation_energy_with_fermi_level_in_mid_gap_eV": -0.56, "growth_for_these_energies": {"favours_the_defect": "most", "chemical_potentials_from_elements_at_0_K_eV": {"Nb": -4.46, "Zr": -6.24}, "in_equilibrium_with": ["the phases into which the crystal would decompose, in its place", "elemental Pb", "solid PbO from the Materials Project", "solid ZrO₂ from the Materials Project", "solid Pb₁₄Nb₁₀O₃₉ from the Materials Project"]}}, "structure": {"cell": {"a": 5.959, "b": 5.865, "c": 20.567, "beta": 90.74}, "sites": [["Pb", "2a", 0, 0, 0], ["Pb", "2a", 0.0004, 0, 0.204], ["Pb", "2a", -0.0019, 0, 0.7963], ["Pb", "2a", -0.0017, 0, 0.408], ["Pb", "2a", 0.9945, 0, 0.5936], ["Zr", "2a", 0.4425, 0, 0.704], ["Zr", "2a", 0.4457, 0, 0.315], ["Zr", "2a", 0.4443, 0, 0.9077], ["Zr", "2a", 0.4455, 0, 0.1115], ["Ti", "2a", 0.468, 0, 0.5099], ["O", "2a", 0.3956, 0, 0.6049], ["O", "2a", 0.4003, 0, 0.0126], ["O", "2a", 0.4, 0, 0.421], ["O", "2a", 0.3993, 0, 0.8088], ["O", "2a", 0.402, 0, 0.2165], ["O", "4b", 0.1554, 0.2525, 0.5147], ["O", "4b", 0.1613, 0.2368, 0.7122], ["O", "4b", 0.1637, 0.2364, 0.1196], ["O", "4b", 0.1655, 0.2375, 0.3231], ["O", "4b", 0.1624, 0.2363, 0.9157]], "relaxed_in": "r²SCAN", "starting_structure": "a calculated one from the Materials Project"}, "ground_state": {"method": "r²SCAN", "program": "our DFT code", "energy_above_hull_meV_per_atom": 34, "magnetic_order": "none"}, "notes_on_the_results": {"notes": ["Charges from +1 to −1 were calculated, in a supercell of 125 atoms whose images lie 9.3 Å apart. There, at one mean-value k-point, away from Γ, VASP relaxed 14 defect structures with PBEsol, and then, with r²SCAN, the best at each charge that the defect held. A relaxation stops, often at its first step in the second functional, once it is predicted to gain under 4 meV more in the first or 8 meV in the second, and that gain is counted. One that runs out of steps may have up to 50 meV left. The size correction (after Kumagai and Oba) uses a static permittivity of 22 to 62 by axis. Of three sites it is on the one that is lowest at a charge of +1, by 0.05 and 0.18 eV in PBEsol. Its other charges were started only there, and on another site its levels may differ. Of the four sites that Zr has, only three were calculated.", "Aligned by the mean electrostatic potential, HSE06's valence-band top lies 0.44 eV below r²SCAN's, and its conduction-band bottom 0.24 eV above r²SCAN's, whose gap is 3.31 eV with the supercell's settings. These values leave out spin–orbit coupling, which narrows the ground state's gap by 0.20 eV. Unless it is said below, a deep level stays put while those edges move, so its depth changes by that edge's shift.", "The formation energies and levels are from single points in our DFT code with r²SCAN, at the same k-point, on the structures that VASP relaxed: the perfect cell's and the defect's at charges of +1, 0 and −1, and also as the trapped electron distorts it. The elements' energies are our DFT code's too, as the chemical potentials are. The structures, the spins, the orbitals that decide which states count and the relaxation that follows a capture are VASP's. So are r²SCAN's own gap and band edges above, and the energy by which the perfect crystal traps a carrier, which therefore compares only roughly with the energies here.", "It isn't known whether the defect can turn negative.", "At a charge of +1, it has 6 O at 1.92 to 2.15 Å, where Zr had 6 O at 2.03 to 2.20 Å. At a charge of 0 the defect has the localised electron. 83% of its orbital is on one Ti. The Ti's 6 bonds to O, of 1.84 to 2.39 Å, change by between −0.08 and +0.22 Å.", "These energies put the crystal 34 meV per atom above its competing phases of other formulas, so it is taken as level with them, which narrows the chemical potentials' range or fixes them.", "The following capture's numbers are only for information, and aren't settled, since the energy of one of its two charges isn't. At a charge of 0 the defect can capture a hole from the valence-band top, which frees 3.25 eV. The atoms then move, by 4.3 amu^½ Å in mass-weighted distance, and give 0.98 eV to phonons, so the emission peaks at 2.26 eV. Of that relaxation, 0.13 eV is the correction for the cell's size, mostly for the ions' polarisation beyond it. The motion and its forces are only those within the cell. By the forces that set off that motion, the phonons' mean energy is 64 meV, and so the Huang–Rhys factor is 15. That makes the band 0.59 eV wide at half its height in the cold, and 0.64 eV at 300 K. The two states' parabolas cross 1.3 eV up, which is the classical barrier to capture without light. Any error in HSE06's gap passes into these energies.", "Where Nb has a partly filled d or f shell, its levels are less sure, since r²SCAN misplaces such a shell. At a charge of −1 the extra electrons spread widely from each of the search's usual starting structures that settled in PBEsol, whose conduction band lies too low. So four distorted starting structures were relaxed again at a k-point where that band lies 0.17 eV higher. None gave a settled structure with those electrons localised in the gap. A DX centre isn't ruled out.", "These further numbers aren't settled. A state at a charge of −1 isn't counted, since this method can't put a further, loosely held electron on the same footing as the trapped first one. If it is counted, then by r²SCAN's own states, at +1, 0 and −1, without the trapped one, (0/−1) lies 0.09 eV below the conduction-band bottom. A carrier in a wide orbital is counted from its band edge there, and moves with it from r²SCAN to HSE06. The energy of so spread an electron depends on the cell. At its one k-point, the perfect crystal's lowest empty level lies 0.00 eV above the conduction-band bottom.", "An electron traps itself beside it by 0.81 eV, and in the perfect crystal by 0.76 eV, both by VASP, so the defect hardly binds it, and the energy and levels at a charge of 0 aren't counted.", "These numbers aren't settled, and are only for information. With the Fermi level at the valence-band top, the formation energy came out at 0.69 eV at a charge of 0. A localised carrier's energy is from an orbital of the distorted cell without it, and moves with its band edge from r²SCAN to HSE06. Counted from the valence-band top, the runs put the level (+1/0) at 3.25 eV.", "O₂ is taken as no richer than at 1000 K and 1 bar, and all else is at 0 K. With the Fermi level less than 2.55 eV above the valence-band top its energy is below zero, so it would form until it had pushed the Fermi level back."]}, "run_times": {"this_property": ["Our DFT code, r²SCAN single point, 6 runs: from 38 s (25 atoms, 32 k-points) to 2.8 min (125 atoms, 1 k-point) on 4 vCPUs (Intel Xeon), summing to 9.9 min.", "Our DFT code, HSE06 single point with band energies (25 atoms, 25 k-points, bands at 4 k-points): 3.2 min on 16 vCPUs (AMD EPYC).", "Our DFT code, r²SCAN single point with band energies, 2 runs (25 atoms, 50 k-points): 32 s (bands at 4 k-points) and 33 s (bands at 15 k-points) on 4 vCPUs (Intel Xeon).", "Our DFT code, r²SCAN DFPT Γ-point phonons, permittivity and Born charges with their ground state (25 atoms, 32 k-points, further k-points of its own for the field's response): 6.8 min on 4 vCPUs (Intel Xeon 6975P-C).", "pydefect, finite-size charge corrections, 23 runs: 2 to 8 s each on 4 vCPUs, summing to 90 s.", "Its runs, timed or not, include those on the perfect crystal, and any on an element, but not those behind its hull of competing phases."]}}